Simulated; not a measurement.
{"formula": "Ca6Bi2AsP", "space_group": "P2_1/c", "property": "electric field gradients and quadrupole couplings", "method": {"name": "r²SCAN+rVV10", "program": "dft", "known_error": "In our tests on 74 crystals, 83 quadrupole couplings of various elements lay typically 10% from the measured ones, and within 25% four times in five, though small ones can be far off."}, "notes": ["The gradients are for atoms at rest. Vzz is the tensor's principal value of largest size. A coupling is the size of eQVzz/h, for the isotope's tabulated quadrupole moment Q (Stone, IAEA, INDC(NDS)-0833, 2021, and for Bi arXiv:2503.19488). A site's number counts its element's sites in the structure's order. The gradients are calculated with harder PAW data than usual, which can change the gradients at elements other than Bi by about a tenth.", "Spin–orbit coupling is left out, which can move the gradients at and beside Bi. In our tests it moved some heavy elements' by next to nothing, and Bi's in Bi₂Se₃ by over half.", "The remaining notes are on the crystal's structure and ground state.", "Without spin–orbit coupling, the gap in r²SCAN+rVV10 of a compound of Pb, Bi or Po can be far wider than the real one, as it is in PbTe and Bi₂Te₃.", "With spin–orbit coupling a gap in r²SCAN+rVV10 is usually too narrow, so it needn't be nearer the real one than the gap without."], "caution": "Some of these results are doubtful; see the notes after them.", "values": {"sites": {"Ca1": {"Vzz_1e21_V_per_m2": -4.63, "asymmetry": 0.72, "isotope": "43Ca", "quadrupole_coupling_size_MHz": 4.56, "highest_NQR_line_MHz": 0.923}, "Ca2": {"Vzz_1e21_V_per_m2": -4.64, "asymmetry": 0.27, "isotope": "43Ca", "quadrupole_coupling_size_MHz": 4.58, "highest_NQR_line_MHz": 0.975}, "Ca3": {"Vzz_1e21_V_per_m2": -4.64, "asymmetry": 0.26, "isotope": "43Ca", "quadrupole_coupling_size_MHz": 4.58, "highest_NQR_line_MHz": 0.975}, "Bi": {"Vzz_1e21_V_per_m2": -11.2, "asymmetry": 0.19, "Vzz_axis": "at 63° to its shortest bond (to Ca)", "isotope": "209Bi", "quadrupole_coupling_size_MHz": 115, "highest_NQR_line_MHz": 19.0}, "As": {"Vzz_1e21_V_per_m2": -3.39, "asymmetry": 0.94, "isotope": "75As", "quadrupole_coupling_size_MHz": 25.5, "highest_NQR_line_MHz": 14.5}, "P": {"Vzz_1e21_V_per_m2": -1.35, "asymmetry": 0.91}}}, "structure": {"cell": {"a": 7.514, "b": 7.875, "c": 13.065, "beta": 125.12}, "sites": [["Ca", "4e", 0.1447, 0.0444, 0.2525], ["Ca", "4e", 0.2504, 0.6944, 0.054], ["Ca", "4e", 0.3635, 0.1993, 0.0547], ["Bi", "4e", 0.2678, 0.0653, 0.7499], ["As", "2a", 0, 0, 0], ["P", "2d", 0.5, 0, 0.5]], "relaxed_in": "r²SCAN+rVV10", "starting_structure": "a calculated one from the Alexandria database"}, "ground_state": {"method": "r²SCAN+rVV10", "program": "dft", "energy_above_hull_meV_per_atom": 6, "magnetic_order": "none"}, "notes_on_the_results": {"notes": ["By Löwdin's projections, Bi's p orbital along the axis of Vzz holds 1.44 electrons, and the two across it 1.43 each on average. These counts move charge from anions to cations, so they compare only between sites with like neighbours, and to about 0.03 electron. In our tests an imbalance of under 0.2 electron followed the gradient poorly.", "Where the asymmetry is near 1, Vzz's sign and axis say little."]}, "run_times": {"this_property": ["r²SCAN+rVV10 single point with electric field gradients (20 atoms, 72 k-points, 800 eV cutoff): 60 s on 16 vCPUs (AMD EPYC).", "r²SCAN+rVV10 single point (20 atoms, 72 k-points): 65 s on 16 vCPUs (Intel Xeon).", "Together these used 33 vCPU-minutes."]}}